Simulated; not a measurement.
{"step": "Co(tmeda)Cl2* + SiCl3* → Co(tmeda)Cl* + SiCl4*", "abbreviations": {"tmeda": "tetramethylethylenediamine, C6H16N2"}, "face": "CoSi(100)", "about": "Part of a network of reactions for the thermal atomic layer deposition of CoSi on itself. The slab was cut from the crystal at rev-vdW-DF2's lattice (a = 4.419 Å), and is 7.5 Å thick, with its lowest 50% of atoms held and Co and Si outermost. In rev-vdW-DF2 it had the lowest surface energy, by only 1 to 3%, of 29 endings of 6 low-index faces that aren't polar, each in its smallest cell, at chemical potentials midway between those of the film's equilibria with its two neighbouring solids. In rev-vdW-DF2's tests of this slab with Cl, CO and an adatom, a finer k-mesh than the energies' moved an energy of adsorption by up to 0.008 eV (0.5%), a wider cell (where the site was the same) by 0.005 eV (0.3%), and more held layers by 0.01 eV (0.7%), where the percentages are of those energies' mean size. The clean slab has no moment in rev-vdW-DF2, but r²SCAN+rVV10 has a magnetic state that is 20 meV an atom lower, which isn't used.", "method": "Plane-wave PAW DFT in our DFT code. rev-vdW-DF2 made the structures and vibrations, from starts that learned potentials proposed, and r²SCAN+rVV10, optB88-vdW and RPBE are single points on those structures. optB88-vdW is close kin to rev-vdW-DF2, so their agreement shows little, and RPBE has no dispersion, so it binds large fragments too weakly. A star marks what is adsorbed. Each fragment is alone in its cell on a clean face, where a film that grows is crowded and rough. Energies are electronic, with no zero-point energy unless they say so. The slab is Co64Si64, with its lowest 64 atoms held, in a cell of 1.56 nm² by 27.5 Å, with a dipole correction. Its k-mesh is 2×2 shifted for structures and 2×2 shifted for energies, which are extrapolated from a Gaussian smearing of 0.2 eV. Each energy had a search for lower electronic states. rev-vdW-DF2's also tested for a magnet, and the other methods have spin only where it found one. Wavenumbers are with the slab held still, so by the reduced mass the stretch of a bond to one of its atoms is too low, by up to about half where that atom is much the lighter. Reactants and products are each at their lowest found, and apart, from runs that aren't among those timed here. For a metal complex that any cycle doses, a whole silane, H2, O2, O3 and N2O, that is only among the forms in which it lands from the gas. Atoms count as bonded within 1.22 times the sum of their covalent radii plus 0.1 Å, and hollows of different stacking aren't told apart.", "search": "The learned potential PET-MAD began 18 scans and 40 guesses with the bonds half made, and refined the lowest, which it also tried at 24 other places. Another learned potential climbed from 32 copies of the lowest tops. A second search began from a low pose of Co(tmeda)Cl2* that DFT had relaxed. DFT tried 3 of the lowest paths, and a lower one may exist. Moves between sites and conformers are taken to be faster than the step. One calculator jumped between all these structures, which is the likely cause of any warning on its trajectory's energy.", "known_errors": ["Against 15 barriers of small molecules on Ru, Rh, Ir and NiAl, derived from measurements (three are those of functionals that match molecular beams, one of them RPBE), the mean absolute error was 0.41 eV (46% of the mean size) in rev-vdW-DF2, 0.50 (55%) in r²SCAN+rVV10, 0.35 (39%) in optB88-vdW and 0.16 (18%) in RPBE. On average rev-vdW-DF2 put the 7 from the gas 0.56 eV (77%) too low, the 5 splittings on the surface 0.29 eV (31%) too low and the 3 recombinations 0.28 eV (22%) too high. In rev-vdW-DF2, 29 differences between them of over 0.2 eV (0.87 on average) were 58% off, and 86% had the right sign. So rev-vdW-DF2 missed our pass mark (0.2 eV and 25%, with differences under 50% off and 85% right in sign). RPBE met it. Trends between faces are barely tested. No measured case had a halogen, a precursor or a large ligand, or was on Mo or a silicide.", "In all 26 whole reactions that were checked against tabulated enthalpies (of metal halides, carbonyls and RuO₄), all four methods put the way from the gaseous precursor to the film too far uphill, by a mean 1.6 to 1.9 eV a molecule (47% to 57% of the mean size). Their spread doesn't show this error, and how it's shared among the steps is unknown.", "A random 162 steps were searched again on PET-MAD alone, about three times as hard and from another seed. In rev-vdW-DF2 its top was over 0.1 eV lower (about 14% of a typical barrier) in 24, and that much higher in 11. Only 10 of the lower ones were converged saddles that lead to the products, and those were at most 0.5 eV lower.", "As a test of the program alone, VASP made r²SCAN+rVV10 single points on the same structures for 1099 steps of smaller fragments without spin. Its barriers differed from our DFT code's by a mean 0.004 eV (0.6% of their mean size), and by at most 0.03."], "outcome": "The top is a saddle that was converged on DFT's forces, with a negative curvature along its mode. DFT relaxations from its two sides gave the structures before and after it. Those could stop at 0.05 eV/Å, so either may be a shelf and no true minimum.", "top_above_the_reactants_eV": {"optB88-vdW": 1.95, "RPBE": 1.85}, "reaction_energy_eV": {"rev-vdW-DF2": 1.46, "r²SCAN+rVV10": 1.47, "optB88-vdW": 1.43, "RPBE": 1.05, "range": "0.42 eV, 31% of their mean size (0.04 eV without RPBE)", "signs": "agree"}, "rates": {"about": "By transition-state theory, at kT/h over the highest in free energy of the top and the two sides, with no tunnelling, diffusion or count of equivalent paths. Where two fragments meet, a constant is per site, and is to be multiplied by both coverages. The adsorbate's atoms vibrate harmonically on a rigid slab, with imaginary modes and those under 50 cm⁻¹ raised to that, which understates the entropy of what is loosely bound.", "°C": [200, 300, 400], "forward": {"rev-vdW-DF2_zero_point_change_to_the_top_eV": -0.06, "rev-vdW-DF2_prefactor_over_the_top_at_300_°C_per_s": "3.3e+13", "log10_rate_constant_per_s": {"rev-vdW-DF2": [-8.3, -4.4, -1.7], "r²SCAN+rVV10": [-10.5, -6.2, -3.2], "optB88-vdW": [-6.7, -3.1, -0.6], "RPBE": [-5.6, -2.2, 0.2], "range": [4.9, 4.0, 3.4], "range_without_RPBE": [3.8, 3.1, 2.6]}}, "backward": {"rev-vdW-DF2_zero_point_change_to_the_top_eV": -0.08, "rev-vdW-DF2_prefactor_over_the_top_at_300_°C_per_s": "9.9e+12", "log10_rate_constant_per_s": {"rev-vdW-DF2": [7.0, 8.1, 8.9], "r²SCAN+rVV10": [4.9, 6.4, 7.5], "optB88-vdW": [8.3, 9.2, 9.9], "RPBE": [5.3, 6.7, 7.7], "range": [3.4, 2.8, 2.4], "range_without_RPBE": [3.4, 2.8, 2.4]}}}, "in_rev-vdW-DF2": {"apart": {"Co(tmeda)Cl2*": "Co to 2 Co and 2 Si; N to 1 Co; Cl to 1 Co (×2)", "SiCl3*": "Cl to 1 Co; Si to 1 Co", "Co(tmeda)Cl*": "Co to 2 Co and 2 Si; N to 1 Co; Cl to 1 Co", "SiCl4*": "Cl to 1 Co"}, "along_the_path": {"before": {"eV_against_the_top_on_the_structures_mesh": -0.06, "parting_Co1–Cl27_Å": 2.44, "forming_Cl27–Si29_Å": 2.85, "bonded": "Co to 1 Si; Cl to 1 Co (×3); Si to 1 Co"}, "top": {"eV_against_the_top_on_the_structures_mesh": 0.0, "parting_Co1–Cl27_Å": 3.19, "forming_Cl27–Si29_Å": 2.7, "bonded": "Co to 1 Si; Cl to 1 Co (×3); Si to 1 Co"}, "after": {"eV_against_the_top_on_the_structures_mesh": -0.19, "parting_Co1–Cl27_Å": 4.41, "forming_Cl27–Si29_Å": 2.64, "bonded": "Co to 1 Co and 1 Si; Cl to 1 Co (×3); Si to 1 Co"}}, "at_the_top": {"bonds_to_the_slab_Å": {"Co1–Si(s)": [2.34], "Cl27–Co(s)": [2.35], "Cl28–Co(s)": [2.29], "Si29–Co(s)": [2.27]}, "own_bonds_Å": {"C2–N6": 1.48, "N6–C7": 1.49, "N6–C11": 1.49, "C11–C14": 1.51, "Co1–N17": 2.24, "C14–N17": 1.49, "N17–C18": 1.48, "N17–C22": 1.48, "Co1–Cl26": 2.31, "Cl27–Si29": 2.7, "Cl28–Si29": 2.29, "Si29–Cl30": 2.12}, "bader_charge_e": -0.59, "bader_charges_e": {"Co1": 0.6, "C2": 0.24, "N6": -0.93, "C7": 0.28, "C11": 0.29, "C14": 0.3, "N17": -0.95, "C18": 0.29, "C22": 0.3, "Cl26": -0.56, "Cl27": -0.58, "Cl28": -0.64, "Si29": 1.85, "Cl30": -0.74, "Cl31": -0.73}, "work_function_eV": {"clean": 4.79, "with_it": 3.97}, "d_band_centre_of_the_bonded_atoms_when_clean_eV": -1.05, "moment_of_the_cell_μB": 1.62, "largest_move_of_a_slab_atom_Å": 0.38, "wavenumbers_cm-1": "7 33 56 62 67 72 73 84 90 97 102 111 122 127 138 148 168 175 178 183 206 208 219 224 243 252 258 260 278 286 296 300 318 353 406 426 449 462 469 478 480 586 760 782 908 937 970 996 1001 1033 1046 1056 1076 1109 1128 1157 1189 1216 1223 1258 1276 1329 1346 1371 1384 1402 1404 1413 1416 1424 1431 1438 1442 1445 1450 1459 1470 2730 2891 2894 2903 2907 2923 2936 2961 2964 2995 3001 3003 3021 3024 3055 3064", "structure_Å": "Co1 0.00 0.00 2.24; C2 3.11 -0.40 2.47; H3 2.95 -1.38 1.96; H4 3.38 0.40 1.77; H5 3.96 -0.54 3.17; N6 1.88 -0.02 3.19; C7 1.75 -0.92 4.37; H8 0.75 -0.84 4.82; H9 1.89 -1.96 4.04; H10 2.52 -0.67 5.13; C11 2.04 1.40 3.63; H12 2.10 2.01 2.71; H13 2.99 1.52 4.19; C14 0.88 1.83 4.49; H15 0.96 2.90 4.74; H16 0.89 1.27 5.44; N17 -0.41 1.56 3.80; C18 -0.90 2.80 3.16; H19 -0.17 3.15 2.41; H20 -1.05 3.59 3.91; H21 -1.85 2.59 2.66; C22 -1.43 1.13 4.79; H23 -2.39 1.00 4.29; H24 -1.15 0.17 5.24; H25 -1.53 1.89 5.59; Cl26 -2.25 -0.49 2.12; Cl27 0.80 -3.08 2.12; Cl28 -2.54 -6.79 2.18; Si29 -0.97 -5.13 2.21; Cl30 0.36 -6.14 3.51; Cl31 -2.11 -3.90 3.47; Si(s) 0.89 -0.04 0.08; Co(s) -3.11 -1.02 0.05; Co(s) -0.14 -4.23 0.30; Co(s) -3.12 -7.27 0.02"}}, "notes": ["SiCl4* is taken as it lands from the gas, with no full bond from its Si to the slab. A form with one may be much lower, and may be the one in which it lands on another face.", "Whatever has over nine atoms other than H is in a wider cell than the rest. Each energy is taken against its own cell's clean slab."], "doubts": ["Some of these results are doubtful; see the notes after them."], "notes_on_the_results": {"doubts": ["Co(tmeda)Cl2* has a moment, but r²SCAN+rVV10 would make the whole slab a magnet. So that method ran without spin, and its energy includes rev-vdW-DF2's change with spin, of -0.00 eV.", "On a rigid slab the saddle has no imaginary mode, so its lowest one is left out of the rates.", "The top has a moment, but r²SCAN+rVV10 would make the whole slab a magnet. So that method ran without spin, and its energy includes rev-vdW-DF2's change with spin, of -0.36 eV."]}, "run_times": ["a search for a fragment's poses with the learned potential PET-MAD (155 atoms): 836 s on 16 vCPUs (AMD EPYC).", "a search for a step's saddles with the learned potential PET-MAD, 2 runs (159 atoms): 2,120 to 4,282 s each on 16 vCPUs (AMD EPYC).", "rev-vdW-DF2 search for a saddle and its ends in our DFT code, with the learned potential PET-MAD choosing the steps, 3 runs (159 atoms): 3,531 to 20,589 s each on 16 vCPUs (AMD EPYC).", "rev-vdW-DF2 relaxation of a slab in our DFT code (128 atoms): 64 s on 16 vCPUs (AMD EPYC).", "rev-vdW-DF2 single point on a slab in our DFT code, with a search for lower electronic states, 4 runs (128 to 159 atoms): 39 to 2,259 s each on 16 vCPUs (AMD EPYC).", "r²SCAN+rVV10 single point on a slab in our DFT code, with a search for lower electronic states, 2 runs (128 to 159 atoms): 226 to 553 s each on 16 vCPUs (AMD EPYC).", "optB88-vdW single point on a slab in our DFT code, with a search for lower electronic states, 2 runs (128 to 159 atoms): 64 to 1,492 s each on 16 vCPUs (AMD EPYC, Intel Xeon).", "RPBE single point on a slab in our DFT code, with a search for lower electronic states, 2 runs (128 to 159 atoms): 42 to 959 s each on 16 vCPUs (AMD EPYC).", "searches for saddles and their ends with a learned potential, and not DFT (159 atoms): 48 s on one shared H100.", "rev-vdW-DF2 relaxation of a held top in our DFT code, with the learned potential PET-MAD choosing the steps (159 atoms): 761 s on 16 vCPUs (Intel Xeon).", "rev-vdW-DF2 force constants of an adsorbate by finite differences in our DFT code, 6 runs (159 atoms): 2,867 to 4,007 s each on 16 vCPUs (AMD EPYC, Intel Xeon)."]}